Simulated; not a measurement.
{"fragment": "Si2Cl6", "formula": "Si2Cl6", "covered_by": "Pt*, 28 in the cell, or 17.7 a nm²", "face": "PtSi(011)", "about": "Part of a network of reactions for the thermal atomic layer deposition of PtSi on itself. The slab was cut from the crystal at rev-vdW-DF2's lattice (a = 5.657, b = 3.626, c = 5.967 Å), and is 8.2 Å thick, with its lowest 50% of atoms held and Si outermost. In rev-vdW-DF2 it had the lowest surface energy of 37 endings of 9 low-index faces that aren't polar, each in its smallest cell, at chemical potentials midway between those of the film's equilibria with its two neighbouring solids. In rev-vdW-DF2's tests of this slab with Cl, CO and an adatom, a finer k-mesh than the energies' moved an energy of adsorption by up to 0.02 eV (1.4%), and more held layers by 0.11 eV (9.7%), where the percentages are of those energies' mean size.", "method": "Plane-wave PAW DFT in our DFT code. rev-vdW-DF2 made the structures and vibrations, from starts that learned potentials proposed, and r²SCAN+rVV10, optB88-vdW and RPBE are single points on those structures. optB88-vdW is close kin to rev-vdW-DF2, so their agreement shows little. RPBE has no dispersion, so it binds large fragments too weakly, to the slab and to each other. A star marks what is adsorbed. Energies are electronic, with no zero-point energy unless they say so. PET-MAD ran with D3 dispersion. The slab is Pt48Si48, with its lowest 48 atoms held, in a cell of 1.58 nm² by 30 Å, with a dipole correction. Its k-mesh is 2×2 shifted for structures and 2×2 shifted for energies, which are extrapolated from a Gaussian smearing of 0.2 eV. Each energy had a search for lower electronic states. rev-vdW-DF2's also tested for a magnet, and the other methods have spin only where it found one. In a bond or a structure the slab's atoms are marked (s) and the layer's (l), and z is from the slab's highest atom under the layer alone. Atoms count as bonded within 1.22 times the sum of their covalent radii plus 0.1 Å, and hollows of different stacking aren't told apart. Wavenumbers are with the slab held still, so by the reduced mass the stretch of a bond to one of its atoms is too low, by up to about half where that atom is much the lighter. The layer is held still too, so the stretch of a heavy atom's bond to one of its light atoms can be several times too low. The layer serves as the surface. Its atoms stay near their places in the lowest arrangement found in which all touch the slab, and none of the slab's moves by over about 1.8 Å. Each energy is taken against that layer alone. Whatever the equation names is added to the whole layer. Whether such a layer would form, or last at a process's temperature, isn't tested here.", "the_layer_alone_in_rev-vdW-DF2": {"copies_by_their_bonds": {"Pt to 1 Si": 14, "Pt to 1 Pt and 2 Si": 4, "Pt to 2 Pt and 1 Si": 4, "Pt to 1 Pt and 1 Si": 4, "Pt to 3 Pt and 2 Si": 2}, "contacts_of_bonding_length_between_copies": {"Pt–Pt": 84}, "it_rebuilds_the_face": "It moves atoms of the slab by up to about 1.1 Å."}, "known_errors": ["Against 9 binding energies of H, O and small molecules on Ru, Rh and Ir, derived from measurements, the mean absolute error was 0.33 eV (29% of the mean size) in rev-vdW-DF2, 0.49 (43%) in r²SCAN+rVV10, 0.33 (29%) in optB88-vdW and 0.29 (25%) in RPBE. In rev-vdW-DF2, all of them were too strong. RPBE's error is mostly that of NH₃ and two alkanes, which it binds too weakly or not at all. In rev-vdW-DF2, 7 differences between them of over 0.2 eV (0.61 on average) were 25% off, and 100% had the right sign. So rev-vdW-DF2 missed our pass mark (0.2 eV and 25%, with differences under 50% off and 85% right in sign). Trends between faces are barely tested. No measured case had a halogen, a precursor or a large ligand, or was on Mo or a compound.", "That check is of clean faces. Among spectators only two values were checked, water's binding among O on Ru and CO's barrier to burning among O on Rh (with 0.44 of a layer, against the measured 0.5), and the mean absolute error was 0.18 eV (20% of the mean size) in rev-vdW-DF2, 0.33 (37%) in r²SCAN+rVV10, 0.18 (21%) in optB88-vdW and 0.27 (30%) in RPBE. These are too few for a pass.", "A lower arrangement may exist. A fragment that is no step's reactant has seldom had such a start.", "Of 161 random states and tops on covered faces, a search twice as long from another seed found one lower by over 0.1 eV for 29 (18%), by 1.12 eV at most, and only a higher one for 25. It found one for 1 of the 2 that had none.", "In 14 random cases with no spin in the narrower cells, VASP's r²SCAN+rVV10 gave the saddles' heights over their two ends within 0.008 eV of this program's on average (1.0% of their mean size), and 0.04 eV at worst."], "search": "The learned potential PET-MAD relaxed 112 starts, and then 96 changes to the lowest. The starts brought the free molecule down onto the layer, so a lower form may lie behind a barrier. Another learned potential relaxed the lowest again, with more starts. DFT relaxed 5 of the proposed structures.", "reaction": "Si2Cl6(g) → Si2Cl6*", "its_energy_eV": {"covered": {"rev-vdW-DF2": -0.77, "r²SCAN+rVV10": -1.03, "optB88-vdW": -0.94, "RPBE": 0.57, "range": "1.60 eV, 193% of their mean size (0.26 eV without RPBE)", "signs": "differ, but only by RPBE's"}, "clean": {"rev-vdW-DF2": -0.51, "r²SCAN+rVV10": -0.57, "optB88-vdW": -0.67, "RPBE": 0.34}}, "rise_from_the_clean_face_eV": {"rev-vdW-DF2": -0.26, "r²SCAN+rVV10": -0.46, "optB88-vdW": -0.26, "RPBE": 0.23, "range": "0.69 eV, 228% of their mean size (0.20 eV without RPBE)", "signs": "differ, but only by RPBE's"}, "in_rev-vdW-DF2": {"bonded": "Cl to 1 Pt", "bonded_on_the_clean_face": "no bond to the slab", "bonds_to_the_slab_Å": {"Cl3–Pt(l)": [2.69]}, "own_bonds_Å": {"Cl1–Si2": 2.05, "Si2–Cl3": 2.08, "Si2–Cl4": 2.04, "Si2–Si5": 2.36, "Si5–Cl6": 2.04, "Si5–Cl7": 2.06, "Si5–Cl8": 2.05}, "bader_charge_e": 0.07, "bader_charges_e": {"Cl1": -0.71, "Si2": 2.12, "Cl3": -0.67, "Cl4": -0.71, "Si5": 2.15, "Cl6": -0.71, "Cl7": -0.69, "Cl8": -0.71}, "work_function_eV": {"the_layer_alone": 5.58, "with_it": 5.05}, "wavenumbers_cm-1": "12 18 21 30 37 42 49 72 80 114 120 130 160 170 193 198 222 322 422 535 545 570 580 585", "structure_Å": "Cl1 0.00 0.00 7.86; Si2 -0.47 -0.29 5.90; Cl3 1.23 0.15 4.80; Cl4 -0.99 -2.24 5.58; Si5 -2.26 1.13 5.31; Cl6 -3.38 1.47 6.98; Cl7 -3.46 0.17 3.93; Cl8 -1.59 2.91 4.56; Pt(l) 0.48 0.30 2.22"}, "notes": ["Si2Cl6* is bound differently on the clean face (no bond to the slab), so the two faces' values are of unlike states."], "run_times": ["a search for a fragment's layers with the learned potential PET-MAD (128 atoms): 9,086 s on 16 vCPUs (AMD EPYC).", "anneals by molecular dynamics, and relaxations with a learned potential, and not DFT (124 atoms): 121 s on one shared H100.", "relaxations with a learned potential, and not DFT, 2 runs (124 to 132 atoms): 1 to 22 s each on one shared H100.", "rev-vdW-DF2 relaxation of a slab in our DFT code, 9 runs (124 to 132 atoms): 258 to 1,726 s each on 16 vCPUs (AMD EPYC, Intel Xeon).", "rev-vdW-DF2 single point on a slab in our DFT code, with a search for lower electronic states, 5 runs (124 to 132 atoms): 56 to 642 s each on 16 vCPUs (AMD EPYC).", "a search for a fragment's poses with the learned potential PET-MAD (132 atoms): 1,239 s on 16 vCPUs (Intel Xeon).", "r²SCAN+rVV10 single point on a slab in our DFT code, with a search for lower electronic states, 2 runs (124 to 132 atoms): 268 to 449 s each on 16 vCPUs (AMD EPYC).", "optB88-vdW single point on a slab in our DFT code, with a search for lower electronic states, 2 runs (124 to 132 atoms): 118 to 119 s each on 16 vCPUs (AMD EPYC, Intel Xeon).", "RPBE single point on a slab in our DFT code, with a search for lower electronic states, 2 runs (124 to 132 atoms): 224 to 279 s each on 16 vCPUs (Intel Xeon).", "rev-vdW-DF2 force constants of an adsorbate by finite differences in our DFT code, 2 runs (132 atoms): 751 to 796 s each on 16 vCPUs (AMD EPYC)."]}